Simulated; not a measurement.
{"formula": "Cs2Li2NiF6", "space_group": "C2/m", "property": "electric field gradients and quadrupole couplings", "method": {"name": "r²SCAN+U (U = 2.4 eV on Ni)", "program": "our DFT code", "known_error": "In our tests on 74 crystals, none a known magnet or with a U, 83 quadrupole couplings lay typically 10% from the measured ones, but small ones can be far off, and in four salts with nearly degenerate d orbitals Fe's Mössbauer splittings were mostly 1.6 to 3 times too large."}, "notes": ["The gradients are for atoms at rest. Vzz is the tensor's principal value of largest size. A coupling is the size of eQVzz/h, for the isotope's tabulated quadrupole moment Q (Stone, IAEA, INDC(NDS)-0833, 2021). A site's number counts its element's sites in the structure's order.", "The gradient at Ni is less sure than the known error says. In our repeats of gradients over 0.3 × 10²¹ V/m² that passed our other checks, our DFT code's and VASP's sizes differed by over a quarter at 17 of 48 sites of Ni and 12 of 44 of Ir, against 4% of all others.", "The gradients are those of the magnetic state, whose order, uneven filling of the orbitals or slight distortion can give a site a gradient or an asymmetry that the structure's symmetry forbids. Where it makes a site's atoms differ, the largest is given. An NQR line leaves out the hyperfine field of that order, which would split it.", "The remaining notes are on the crystal's structure and ground state.", "In our tests on five chlorides and bromides, the gap in r²SCAN with a U was up to 1.5 eV too narrow. We have tested no fluoride, whose gap may be several eV too narrow.", "r²SCAN+U can choose the wrong magnetic order, or give one to a crystal that really has none."], "caution": "The crystal's structure or ground state is in some doubt; see the notes after the results.", "values": {"sites": {"Cs": {"Vzz_1e21_V_per_m2": -7.33, "asymmetry": 0.27, "isotope": "133Cs", "quadrupole_coupling_size_MHz": 0.608, "highest_NQR_line_MHz": 0.129}, "Li": {"Vzz_1e21_V_per_m2": 0.104, "asymmetry": 0.62, "Vzz_axis": "at 59° to its shortest bond (to F)", "isotope": "7Li", "quadrupole_coupling_size_MHz": 0.101, "highest_NQR_line_MHz": 0.054}, "Ni": {"Vzz_1e21_V_per_m2": 8.24, "asymmetry": 0.02, "isotope": "61Ni", "quadrupole_coupling_size_MHz": 32.3, "highest_NQR_line_MHz": 16.1}, "F1": {"Vzz_1e21_V_per_m2": 5.75, "asymmetry": 0.36}, "F2": {"Vzz_1e21_V_per_m2": 7.39, "asymmetry": 0.07}}}, "structure": {"cell": {"a": 10.398, "b": 6.013, "c": 7.163, "beta": 133.24}, "sites": [["Cs", "4i", 0.228, 0, 0.7203], ["Li", "4i", 0.4934, 0, 0.3265], ["Ni", "2a", 0, 0, 0], ["F", "4i", 0.3005, 0, 0.3071], ["F", "8j", 0.0055, 0.2344, 0.8071]], "relaxed_in": "r²SCAN+U (U = 2.4 eV on Ni)", "starting_structure": "a calculated one from the Alexandria database"}, "ground_state": {"method": "r²SCAN+U", "program": "our DFT code", "energy_above_hull_meV_per_atom": 64, "magnetic_order": "ferromagnetic", "kind_of_order_is_decided_in_this_method": false}, "notes_on_the_results": {"notes": ["The remaining notes are on the crystal's structure and ground state.", "The magnetic order is undecided, since the lowest states are too close to rank with confidence.", "The gap depends on the order: in r²SCAN+U and on the same k-points, another state, with opposed spins and no net moment, has a gap that is 0.09 eV wider."]}, "run_times": {"this_property": ["Our DFT code, r²SCAN+U single point with electric field gradients (11 atoms, 6×6×6 k-mesh, spin-polarised): 21 s on 16 vCPUs (Intel Xeon)."]}}